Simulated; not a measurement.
{"formula": "CaYAu2In4", "space_group": "Amm2", "property": "Bader charges", "method": {"name": "r²SCAN, with Bader's analysis of the density", "program": "our DFT code", "known_error": "In our tests on over 100 crystals, our DFT code's and VASP's mean charges of an element differed by 0.01 e in the median, and by about 0.3 e at most, in perchlorates, where our DFT code's match a calculation with all the electrons."}, "notes": ["Sites are numbered by element in the order of the structure's list, and are given only where an element's atoms differ by 0.05 e or more.", "A Bader charge is not an oxidation state: in a salt it's usually smaller, and in an alloy it also counts how the atoms share the space.", "Our own script averages the atoms' charges, and gives any maximum of the density on a bond between two like atoms of a non-metal or metalloid to those atoms.", "Electrons between the atoms, as in an electride, count as an atom's unless the density has a maximum there.", "The values leave out spin–orbit coupling."], "values": {"mean_charges_e": {"Ca": 1.39, "Y": 1.65, "Au": -1.44, "In": -0.04}, "charges_of_unlike_sites_e": {"Au1": -1.37, "Au2": -1.51, "In1": -0.07, "In2": -0.01}, "mean_basin_volumes_Å3": {"Ca": 14.5, "Y": 17.6, "Au": 27.9, "In": 24.3}}, "structure": {"cell": {"a": 7.471, "b": 4.578, "c": 10.82}, "sites": [["Ca", "2a", 0, 0, 0], ["Y", "2b", 0.5, 0, 0.155], ["Au", "2a", 0, 0, 0.2865], ["Au", "2b", 0.5, 0, 0.8688], ["In", "4c", 0.2017, 0, 0.7092], ["In", "4c", 0.3001, 0, 0.444]], "relaxed_in": "r²SCAN", "starting_structure": "a calculated one from the Open Quantum Materials Database"}, "ground_state": {"method": "r²SCAN", "program": "our DFT code", "energy_above_hull_meV_per_atom": 21, "magnetic_order": "none"}, "run_times": {"this_property": ["Our DFT code, r²SCAN single point with Bader charges (8 atoms, 540 k-points): 43 s on 4 vCPUs (AMD EPYC)."]}}